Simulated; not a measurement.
{"formula": "Na8UO6", "space_group": "R-3", "property": "one free layer's structure and bands, and the energy to peel it off the crystal", "method": {"name": "r²SCAN+rVV10", "program": "dft", "known_error": "Layers with moments or a Hubbard U are all but untested against measurement, and in our tests of r²SCAN+rVV10 on others its exfoliation energies lay within the wide scatter of measurements for three crystals and 35% under the one measurement for a fourth, and of gapless layers only graphene has been compared, whose work function it put 0.3 eV too low."}, "notes": ["Energies are for each Å² that the layer has in the crystal.", "The layer's values leave out spin–orbit coupling.", "Without a Hubbard U, r²SCAN can turn an insulating oxide or halide with moments into a metal, so the real layer may have a gap.", "The layer was relaxed with about 14 Å of vacuum between its images, keeping its symmetry, and wasn't tested for distortions or unstable vibrations. Its cell is converged to about 0.3% by its stress, with any steps made between relaxations in fixed cells.", "The space group and the ground state are the bulk crystal's, as are the sizes of the errors in the later notes, though their warnings about the method hold for the layer too."], "caution": "Some of these results are doubtful; see the notes after them.", "structure": {"free_layer": {"layer_group_in_its_standard_setting": "p-31m", "cell": {"a": 5.942, "b": 5.942, "gamma": 120.0}, "columns": ["element", "x", "y", "height_Å", "moment_within_its_sphere_μB"], "atoms": [["Na", 0.0, 0.6384, -2.351, 0.0], ["Na", 0.3615, 0.3616, -2.351, 0.0], ["Na", 0.6384, 0.0, -2.351, 0.0], ["Na", 0.3333, 0.6667, 0.0, 0.0], ["Na", 0.6667, 0.3333, 0.0, 0.0], ["Na", 0.0, 0.3616, 2.351, 0.0], ["Na", 0.3615, 0.0, 2.351, 0.0], ["Na", 0.6384, 0.6384, 2.351, 0.0], ["U", 0.0, 0.0, 0.0, 0.88], ["O", 0.0, 0.2979, -1.279, -0.02], ["O", 0.2979, 0.0, -1.279, -0.02], ["O", 0.7021, 0.7021, -1.279, -0.02], ["O", 0.0, 0.7021, 1.279, -0.02], ["O", 0.2979, 0.2979, 1.279, -0.02], ["O", 0.7021, 0.0, 1.279, -0.02]], "relaxed_in": "r²SCAN+rVV10"}, "bulk_crystal": {"cell": {"a": 5.821, "c": 26.038}, "sites": [["Na", "6c", 0, 0, 0.3332], ["Na", "18f", 0.0017, 0.3585, 0.0963], ["U", "3a", 0, 0, 0], ["O", "18f", 0.0009, 0.2944, 0.9526]], "relaxed_in": "r²SCAN+rVV10", "starting_structure": "a calculated one from the Alexandria database"}}, "values": {"exfoliation_energy_meV_per_Å2": 39.6, "exfoliation_energy_meV_per_atom": 77, "exfoliation_energy_without_relaxing_the_layer_meV_per_Å2": 47.8, "exfoliation_energy_from_a_better_stacking_meV_per_Å2": 40.6, "layer_band_gap_eV": 0.0, "layer_states_at_fermi_level_per_eV_per_atom": 0.36, "layer_work_function_eV": 2.8, "layer_magnetic_order": "ferromagnetic", "layer_net_moment_μB_per_formula_unit": 1.4, "layer_thickness_between_outermost_nuclei_Å": 4.7, "layer_strain_when_freed_percent": 2.1, "layer_spacing_in_the_crystal_Å": 8.68, "shortest_contact_between_layers_Å": 4.11}, "ground_state": {"method": "r²SCAN+rVV10", "program": "dft", "energy_above_hull_meV_per_atom": 25, "magnetic_order": "none"}, "notes_on_the_results": {"notes": ["Those differ slightly, which adds to the error of any difference between the runs, and can by itself fail a check.", "By an estimate from runs of rigid layers, the crystal would gain 1.0 meV/Å² by sliding its layers to another stacking.", "Unlike the crystal, the free layer has moments, from a start with parallel spins, which alone was tried.", "The shortest contact between the crystal's layers is Na–Na, which may be partly a chemical bond, unlike those in the van der Waals crystals of our tests.", "The remaining notes are on the crystal's structure and ground state.", "r²SCAN puts the filled 5f levels of uranium too high and the empty ones too low, which can close a gap. Such salts are usually insulators, so the real crystal may well have a gap.", "Spin–orbit coupling takes the ground state's density of states at the Fermi level from 0.14 to 0.18 per eV per atom."]}, "run_times": {"this_property": ["r²SCAN+rVV10 single point, 5 runs (15 atoms, 800 k-points): 17 to 44 s each on 16 vCPUs (AMD EPYC), summing to 2.9 min.", "r²SCAN+rVV10 single point, 3 runs (15 atoms, 100 k-points, cell with vacuum): from 18 s to 44 s (spin-polarised) on 16 vCPUs (AMD EPYC), summing to 1.7 min.", "r²SCAN+rVV10 relaxation in a fixed cell, 4 runs (15 atoms, 100 k-points, spin-polarised, cell with vacuum): from 52 s (4 steps) to 2.9 min (9 steps) on 16 vCPUs (AMD EPYC), summing to 7.5 min.", "r²SCAN+rVV10 single point with band energies (15 atoms, 100 k-points, bands at 68 k-points, spin-polarised, cell with vacuum): 57 s on 16 vCPUs (AMD EPYC).", "Together these used 3.5 vCPU-hours."]}}